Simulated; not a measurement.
{"formula": "CaGa2P2", "space_group": "P6_3/mmc", "property": "Seebeck coefficient against doping and temperature", "of": {"carriers": "electrons"}, "method": {"name": "Boltzmann equation at a constant relaxation time, on r²SCAN's bands with spin–orbit coupling", "program": "The DFT code and BoltzTraP2 26.3.1", "known_error": "In our tests on 18 doped crystals with gaps under 1 eV in r²SCAN, it missed 76 measured coefficients by 24 μV/K in the median, and nine in ten by under 100. Our checks add no k-points between the lines that a note describes, so a value can occasionally be off by several times what they show, above all where many bands cross near an edge, as in a supercell."}, "notes": ["Each mass is that of one parabolic band with as many electrons and the same conductivity or Seebeck coefficient. Those are of the electrons alone, and count the undoped crystal's own among them.", "The values without an axis are for grains of all orientations side by side.", "While one sign of carrier conducts, the coefficient depends on how the relaxation time changes with energy, and not on its length. The second set of values has scattering in proportion to the density of states, which in doped crystals missed measurements by more, nearly always falling short, and sometimes had the wrong sign.", "The highest power factor is sought among the dopings of 10¹⁷ to 10²¹ per cm³ that give the coefficient the carriers' own sign, and leave the Fermi level within 0.5 eV of the gap.", "Doping only moves the Fermi level in the static crystal's bands, which is crude at 10²¹ per cm³. Phonon drag and polarons are left out, and whether the crystal can be so doped or so heated isn't calculated."], "caution": "Some of these results are doubtful; see the notes after them.", "structure": {"cell": {"a": 3.84, "c": 16.398}, "sites": [["Ca", "2a", 0, 0, 0], ["Ga", "4f", "1/3", "2/3", 0.1754], ["P", "4f", "1/3", "2/3", 0.6155]], "relaxed_in": "r²SCAN", "starting_structure": "a calculated one from the Materials Project"}, "values": {"net_doping_per_cm3": [1e+18, 1e+19, 1e+20, 1e+21], "seebeck_coefficient_microvolt_per_K": {"300 K": [-550, -353, -170, -45], "600 K": [-400, -440, -250, -91], "900 K": [-54, -346, -300, -128]}, "seebeck_coefficient_with_scattering_by_density_of_states_microvolt_per_K": {"300 K": [-497, -302, -123, -21], "600 K": [279, -334, -197, -52], "900 K": [257, 168, -218, -81]}, "seebeck_coefficient_by_axis_microvolt_per_K": {"a": {"300 K": [-549, -352, -168, -45], "600 K": [-532, -442, -250, -89], "900 K": [-272, -427, -300, -126]}, "c": {"300 K": [-565, -369, -185, null], "600 K": [129, -423, -255, null], "900 K": [264, null, -300, null]}}, "conductivity_over_relaxation_time_1e18_per_ohm_m_s": {"300 K": [0.081, 0.81, 8.0, 67], "600 K": [0.11, 0.77, 7.5, 64], "900 K": [0.66, 0.93, 7.0, 62]}, "conductivity_over_relaxation_time_by_axis_1e18_per_ohm_m_s": {"a": {"300 K": [0.11, 1.1, 11, 92], "600 K": [0.13, 1.0, 10, 88], "900 K": [0.59, 1.1, 9.5, 83]}, "c": {"300 K": [0.019, 0.2, 2.1, 16], "600 K": [0.066, 0.21, 2.0, null], "900 K": [0.8, 0.49, 2.0, null]}}, "undoped_seebeck_coefficient_microvolt_per_K": {"300 K": 152, "600 K": 31, "900 K": -4}, "undoped_seebeck_coefficient_with_scattering_by_density_of_states_microvolt_per_K": {"300 K": 737, "600 K": 375, "900 K": 254}, "undoped_seebeck_coefficient_by_axis_microvolt_per_K": {"a": {"300 K": -335, "600 K": -257, "900 K": -225}, "c": {"300 K": 726, "600 K": 383, "900 K": 273}}, "undoped_conductivity_over_relaxation_time_1e18_per_ohm_m_s": {"300 K": 0.0004, "600 K": 0.089, "900 K": 0.67}, "undoped_conductivity_over_relaxation_time_by_axis_1e18_per_ohm_m_s": {"a": {"300 K": 0.00033, "600 K": 0.074, "900 K": 0.56}, "c": {"300 K": 0.00055, "600 K": 0.12, "900 K": 0.9}}, "undoped_carriers_of_each_sign_per_cm3": {"300 K": 1800000000000000.0, "600 K": 4.3e+17, "900 K": 3.6e+18}, "fermi_level_above_the_conduction_band_bottom_eV": {"300 K": [-0.1, -0.04, 0.04, 0.21], "600 K": [-0.25, -0.14, -0.01, 0.2], "900 K": [-0.32, -0.25, -0.07, 0.18]}, "conductivity_mass_in_electron_masses": {"300 K": [0.35, 0.35, 0.35, 0.42], "600 K": [0.37, 0.37, 0.38, 0.44], "900 K": [0.4, 0.4, 0.41, 0.46]}, "seebeck_mass_in_electron_masses": {"300 K": [1.6, 1.6, 1.6, 1.5], "600 K": [1.6, 1.6, 1.6, 1.6], "900 K": [1.6, 1.6, 1.6, 1.6]}, "highest_power_factor_over_relaxation_time_1e10_W_per_m_K2_s": {"300 K": 24, "600 K": 60, "900 K": 100}, "doping_at_that_power_factor_per_cm3": {"300 K": 2e+20, "600 K": 4e+20, "900 K": 7e+20}, "seebeck_coefficient_at_that_power_factor_microvolt_per_K": {"300 K": -133, "600 K": -148, "900 K": -148}, "gap_of_these_bands_eV": 0.45}, "ground_state": {"method": "r²SCAN", "program": "dft", "energy_above_hull_meV_per_atom": 0, "magnetic_order": "none"}, "notes_on_the_results": {"notes": ["The undoped crystal's own electrons and holes change the coefficient by 10 μV/K or more up to 10¹⁸ per cm³ at 600 K and up to 10¹⁹ at 900 K, and the second set's often at heavier doping and lower temperature too. Those values hang on the gap, and on giving electrons and holes the same relaxation time. r²SCAN usually makes a gap too narrow. HSE06 gives these bands a gap of 0.76 eV.", "The bands have a gap of 0.45 eV, against a gap of 0.45 eV without spin–orbit coupling.", "The sums count the calculated bands' states within 1.2 eV of the band edges, with BoltzTraP2's limit on the Fermi function's argument (fd._FD_XMAX) set to 60. For the second set, our script finds the mean squared velocity at each energy in bins of 0.005 meV, on up to eight randomly shifted k-meshes.", "BoltzTraP2 interpolated the bands from 251 k-points that symmetry leaves distinct, and misses further points near the edges by about 5 meV. The crystal's lattice planes lie up to 16.4 Å apart, so each k-point near a band edge was put on a line of 12 across the zone, at right angles to those planes. As a check, the sums were repeated with lines of half as many, and with a Fourier series that is smoother from one line to the next, each time with other random shifts. That changes the given tables of Seebeck coefficients and conductivities by 5% or less, with a coefficient's size taken as at least 86 μV/K and at most 500. Any that it changes by over 5%, or doesn't give, is null, as is an axis's coefficient wherever its conductivity is. So is any mass or power factor that rests on one, or itself changes by over 10%, or whose best doping isn't settled.", "The undoped values hang on the gap, and the coefficient above all on the assumption that electrons and holes have the same relaxation time. At 900 K the two sets disagree even in its sign, so the bands alone don't settle it. At 300 K they hold only for a perfect crystal, since a real one's defects can outnumber so few carriers.", "The remaining notes are on the crystal's structure and ground state.", "In r²SCAN, a gap as narrow as this crystal's is often half the real one, or less."]}, "run_times": {"this_property": ["r²SCAN+SOC single point with band energies, 3 runs (10 atoms, 128 k-points): from 14 s (bands at 28 k-points) to 26 s (bands at 88 k-points) on 16 vCPUs (AMD EPYC), summing to 60 s.", "r²SCAN+SOC single point with band energies (10 atoms, 128 k-points, bands at 106 k-points): 97 s on 4 vCPUs (Intel Xeon).", "BoltzTraP2, band interpolation and Boltzmann transport, 3 runs (10 atoms, 7 bands): from 15 s to 17 s (both of those: 251 irreducible k-points) on 4 vCPUs (AMD EPYC), summing to 48 s.", "Together these used 26 vCPU-minutes."]}}